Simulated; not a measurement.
{"formula": "SrSn2F6", "space_group": "C2/c", "property": "Bader charges", "method": {"name": "r²SCAN, with Bader's analysis of the density", "program": "our DFT code", "known_error": "In our tests on over 100 crystals, our DFT code's and VASP's mean charges of an element differed by 0.01 e in the median, and by about 0.3 e at most, in perchlorates, where our DFT code's match a calculation with all the electrons."}, "notes": ["A Bader charge is not an oxidation state: in a salt it's usually smaller, and in an alloy it also counts how the atoms share the space.", "Our own script averages the atoms' charges, and gives any maximum of the density on a bond between two like atoms of a non-metal or metalloid to those atoms.", "The values leave out spin–orbit coupling.", "The remaining notes are on the crystal's structure and ground state.", "The gap of a halide in r²SCAN is typically 25 to 35% too narrow, by our tests."], "caution": "The crystal's structure or ground state is in some doubt; see the notes after the results.", "structure": {"cell": {"a": 11.547, "b": 7.908, "c": 7.944, "beta": 124}, "sites": [["Sr", "4e", 0, 0.1356, 0.25], ["Sn", "8f", 0.1671, 0.4114, 0.7657], ["F", "8f", 0.0831, 0.3567, 0.1267], ["F", "8f", 0.1326, 0.0115, 0.5976], ["F", "8f", 0.2048, 0.3942, 0.5327]], "relaxed_in": "r²SCAN", "starting_structure": "a calculated one from the Alexandria database"}, "values": {"mean_charges_e": {"Sr": 1.76, "Sn": 1.56, "F": -0.81}, "mean_basin_volumes_Å3": {"Sr": 17.4, "Sn": 23.6, "F": 14.3}}, "ground_state": {"method": "r²SCAN", "program": "our DFT code", "energy_above_hull_meV_per_atom": 18, "magnetic_order": "none"}, "notes_on_the_results": {"notes": ["The remaining notes are on the crystal's structure and ground state.", "The crystal lies 18 meV per atom above another structure of this formula, one built by analogy in space group P-1."]}, "run_times": {"this_property": ["Our DFT code, r²SCAN single point with Bader charges (18 atoms, 144 k-points): 11 s on 16 vCPUs (AMD EPYC)."]}}